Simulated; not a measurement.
{"fragment": "MoCl2", "formula": "MoCl2", "face": "tetragonal MoSi₂(112)", "about": "Part of a network of reactions for the thermal atomic layer deposition of MoSi2 on itself. The slab was cut from the crystal at rev-vdW-DF2's lattice (a = 3.215, c = 7.867 Å), and is 8.3 Å thick, with its lowest 57% of atoms held and Si outermost. In rev-vdW-DF2 it had the lowest surface energy of 19 endings of 9 low-index faces that aren't polar, each in its smallest cell, at chemical potentials midway between those of the film's equilibria with its two neighbouring solids. In rev-vdW-DF2's tests of this slab with Cl, CO and an adatom, a finer k-mesh than the energies' moved an energy of adsorption by up to 0.02 eV (1.8%), a wider cell (where the site was the same) by 0.03 eV (2.3%), and more held layers by 0.09 eV (7.4%), where the percentages are of those energies' mean size. Its outer atoms shift off their symmetric places, in patterns that lie within 0.02 eV a cell of one another. The film is taken to be this form of the crystal, though it may grow in another, or be amorphous.", "method": "Plane-wave PAW DFT. rev-vdW-DF2 made the structures and vibrations, from starts that learned potentials proposed, and r²SCAN+rVV10, optB88-vdW and RPBE are single points on those structures. optB88-vdW is close kin to rev-vdW-DF2, so their agreement shows little, and RPBE has no dispersion, so it binds large fragments too weakly. A star marks what is adsorbed. Each fragment is alone in its cell on a clean face, where a film that grows is crowded and rough. Energies are electronic, with no zero-point energy unless they say so. The slab is Mo24Si60, with its lowest 48 atoms held, in a cell of 1.24 nm² by 25 Å, with a dipole correction. Its k-mesh is 2×2 shifted for structures and 3×3 for energies, which are extrapolated from a Gaussian smearing of 0.2 eV. Each energy had a search for lower electronic states. rev-vdW-DF2's also tested for a magnet, and the other methods have spin only where it found one. Free molecules and solids were relaxed in rev-vdW-DF2 too, in cells and meshes of their own, and each method has one cutoff for them and the slab. Atoms count as bonded within 1.22 times the sum of their covalent radii plus 0.1 Å, and hollows of different stacking aren't told apart. Wavenumbers are with the slab held still, so by the reduced mass the stretch of a bond to one of its atoms is too low, by up to about half where that atom is much the lighter.", "search": "The learned potential PET-MAD relaxed 112 starts, which were made by docking it at random sites. It then tried 64 changes to the lowest. Another learned potential relaxed 144 more starts. DFT relaxed 3 of the proposed structures.", "known_errors": ["Against 9 binding energies of H, O and small molecules on Ru, Rh and Ir, derived from measurements, the mean absolute error was 0.33 eV (29% of the mean size) in rev-vdW-DF2, 0.49 (43%) in r²SCAN+rVV10, 0.33 (29%) in optB88-vdW and 0.29 (25%) in RPBE. In rev-vdW-DF2, all of them were too strong. RPBE's error is mostly that of NH₃ and two alkanes, which it binds too weakly or not at all. In rev-vdW-DF2, 7 differences between them of over 0.2 eV (0.61 on average) were 25% off, and 100% had the right sign. So rev-vdW-DF2 missed our pass mark (0.2 eV and 25%, with differences under 50% off and 85% right in sign). Trends between faces are barely tested. No measured case had a halogen, a precursor or a large ligand, or was on Mo or a compound.", "In all 26 whole reactions that were checked against tabulated enthalpies (of metal halides, carbonyls and RuO₄), all four methods put the way from the gaseous precursor to the film too far uphill, by a mean 1.6 to 1.9 eV a molecule (47% to 57% of the mean size). Their spread doesn't show this error, and how it's shared among the steps is unknown.", "A random 75 early fragments were searched again, about three times as hard and from another seed. In rev-vdW-DF2 that found a state over 0.1 eV lower (3% of a mean formation energy) in 6 of them, by at most 0.8 eV. The larger ones among them had had about 50 to 65 starts on PET-MAD, where later ones have 112."], "first_starts_that_became_something_else_on_PET-MAD": {"MoCl* + Cl*": 9}, "formation_energy_eV": {"reaction": "Mo(solid) + 2 HCl(g) → MoCl2* + H2(g)", "rev-vdW-DF2": -2.74, "r²SCAN+rVV10": -3.07, "optB88-vdW": -2.8, "RPBE": -2.27, "range": "0.80 eV, 29% of their mean size (0.33 eV without RPBE)", "signs": "agree"}, "in_rev-vdW-DF2": {"bonded": "Mo to 2 Mo and 5 Si; Cl to 1 Si (×2)", "bonds_to_the_slab_Å": {"Mo1–Si(s)": [2.48, 2.48, 2.49, 2.49, 2.51], "Mo1–Mo(s)": [3.21, 3.23], "Cl2–Si(s)": [2.27], "Cl3–Si(s)": [2.27]}, "own_bonds_Å": {"Mo1–Cl2": 2.58, "Mo1–Cl3": 2.58}, "bader_charge_e": -0.98, "bader_charges_e": {"Mo1": 0.32, "Cl2": -0.65, "Cl3": -0.65}, "work_function_eV": {"clean": 4.58, "with_it": 4.82}, "d_band_centre_of_the_bonded_atoms_when_clean_eV": -0.28, "largest_move_of_a_slab_atom_Å": 0.28, "poses_and_their_eV_above_it_on_the_structures_mesh": [["Mo to 2 Mo and 5 Si; Cl to 1 Si (×2)", 0.0], ["Mo to 2 Mo and 5 Si; Cl to 1 Si", 0.1]], "structure_Å": "Mo1 0.00 0.00 0.73; Cl2 0.73 -1.89 2.32; Cl3 -1.89 0.72 2.33; Si(s) 0.04 0.06 -1.76; Mo(s) -0.76 2.51 -1.16; Mo(s) 2.49 -0.73 -1.16; Si(s) -1.56 -1.54 -0.50; Si(s) 1.59 1.58 -0.33; Si(s) -2.23 0.86 0.09; Si(s) 0.86 -2.24 0.08"}, "run_times": ["a search for a fragment's poses with the learned potential PET-MAD (87 atoms): 419 s on 16 vCPUs (AMD EPYC).", "relaxations with a learned potential, and not DFT (87 atoms): 15 s on one shared H100.", "rev-vdW-DF2 relaxation of a slab, 4 runs (84 to 87 atoms): 23 to 132 s each on 16 vCPUs (AMD EPYC).", "rev-vdW-DF2 single point on a slab, with a search for lower electronic states, 3 runs (84 to 87 atoms): 16 to 283 s each on 16 vCPUs (AMD EPYC).", "r²SCAN+rVV10 single point on a slab, with a search for lower electronic states, 2 runs (84 to 87 atoms): 92 to 111 s each on 16 vCPUs (AMD EPYC).", "optB88-vdW single point on a slab, with a search for lower electronic states, 2 runs (84 to 87 atoms): 29 to 46 s each on 16 vCPUs (AMD EPYC).", "RPBE single point on a slab, with a search for lower electronic states, 2 runs (84 to 87 atoms): 28 to 41 s each on 16 vCPUs (AMD EPYC).", "rev-vdW-DF2 force constants of an adsorbate by finite differences in the DFT code (87 atoms): 229 s on 16 vCPUs (AMD EPYC)."]}